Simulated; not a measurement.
{"formula": "Ca3TeO6", "space_group": "P2_1/c", "property": "point defect", "of": {"defect": "interstitial Ca"}, "method": {"name": "r²SCAN supercell at one k-point, searched from several starting structures in PBEsol, relaxed in VASP, given its energies by single points in our DFT code, corrected for its size, and set against HSE06's band edges", "program": "VASP 6.6.1 for the supercells' structures, with our DFT code for their energies, our DFT code for the band edges and the permittivity, and pydefect 0.10.1 for the correction", "known_error": "This sort of defect wasn't checked systematically, but donors' levels deeper than 0.1 eV were 0.4 eV from measured ones on average, and anion vacancies' 0.6 eV; formation energies were 0.5 eV off for Schottky and Frenkel pairs, nearly all in halides, and a like calculation of neutral oxygen vacancies was 0.8 eV off. All those tests but the oxygen vacancies' had VASP's energies for the supercells, and not our DFT code's. The cells weren't relaxed again in our DFT code, which would usually change the energies only slightly. A capture's relaxation and emission peak are more sensitive to that."}, "notes": ["Charges from +2 to 0 were calculated, in a supercell of 80 atoms whose images lie 11.1 Å apart. There, at one mean-value k-point, away from Γ, VASP relaxed seven defect structures with PBEsol, and then, with r²SCAN, the best at each charge that the defect held. A relaxation stops, often at its first step in the second functional, once it is predicted to gain under 4 meV more in the first or 8 meV in the second, and that gain is counted. One that runs out of steps may have up to 50 meV left. The size correction (after Kumagai and Oba) uses a static permittivity of 11.5 to 17.8 by axis.", "Only its likeliest places were calculated, so a lower one may have been missed. Only the nearest neighbours are listed, so longer bonds may be left out. HSE06 often makes so wide a gap too narrow, by a few tenths of an eV or, in the widest, by over 2 eV, so levels may lie further from one edge or both than is given, and one just inside the true gap may be missed. The edges' error also passes into the formation energies of charged states, and of those with a shallow or localised carrier.", "The remaining notes are on the crystal's structure and ground state.", "The gap in r²SCAN is typically 20 to 30% too narrow, by our tests."], "caution": "Some of these results are doubtful; see the notes after them.", "structure": {"cell": {"a": 5.566, "b": 5.812, "c": 9.742, "beta": 124.55}, "sites": [["Ca", "2a", 0, 0, 0], ["Ca", "4e", 0.2288, 0.0549, 0.745], ["Te", "2d", 0.5, 0, 0.5], ["O", "4e", 0.1689, 0.1784, 0.4505], ["O", "4e", 0.26, 0.7258, 0.43], ["O", "4e", 0.3885, 0.0542, 0.2752]], "relaxed_in": "r²SCAN", "starting_structure": "a calculated one from the Materials Project"}, "values": {"host_band_gap_eV": 5.45, "stable_charges": [2, 0], "further_charges_may_be_stable": true, "transition_levels": [{"charges": "+2/0", "above_valence_band_eV": 3.68, "below_conduction_band_eV": 1.77}], "formation_energy_with_fermi_level_at_valence_band_top_eV": {"+2": -1.33, "+1": 2.66, "0": 6.04}, "formation_energy_with_fermi_level_in_mid_gap_eV": 4.12, "growth_for_these_energies": {"favours_the_defect": "most", "chemical_potentials_from_elements_at_0_K_eV": {"Ca": -4.15}, "in_equilibrium_with": ["elemental Te", "solid CaO from the Materials Project"]}, "opposite_growth": {"chemical_potentials_from_elements_at_0_K_eV": {"Ca": -6.04}, "in_equilibrium_with": ["O₂ gas at 1000 K and 1 bar", "solid Ca₅Te₃O₁₄ from the Materials Project"], "adds_to_formation_energy_eV": 1.89}, "capture_of_a_carrier": {"charge_before": 0, "captures": "hole", "zero_phonon_line_eV": 3.38, "relaxation_energy_eV": 1.19, "mean_phonon_energy_meV": 65, "huang_rhys_factor": 18.4, "classical_barrier_to_nonradiative_capture_eV": 1.01, "emission_peak_if_radiative_eV": 2.19, "emission_width_at_300_K_eV": 0.71}}, "ground_state": {"method": "r²SCAN", "program": "our DFT code", "energy_above_hull_meV_per_atom": 0, "magnetic_order": "none"}, "notes_on_the_results": {"notes": ["Aligned by the mean electrostatic potential, HSE06's valence-band top lies 0.82 eV below r²SCAN's, and its conduction-band bottom 0.32 eV above r²SCAN's, whose gap is 4.31 eV with the supercell's settings. These values leave out spin–orbit coupling, which hardly changes the ground state's gap. Unless it is said below, a deep level stays put while those edges move, so its depth changes by that edge's shift.", "The formation energies and levels are from single points in our DFT code with r²SCAN, at the same k-point, on the structures that VASP relaxed: the perfect cell's and the defect's at charges of +2, +1 and 0. The elements' energies are our DFT code's too, as the chemical potentials are. The structures, the spins, the orbitals that decide which states count and the relaxation that follows a capture are VASP's. So are r²SCAN's own gap and band edges above, and the energy by which the perfect crystal traps a carrier, which therefore compares only roughly with the energies here.", "The level (+2/0) takes more than one electron at once (negative U), and there the charge +1 lies 0.31 eV higher.", "At a charge of +2, it has 5 O at 2.12 to 2.40 Å, and one Ca atom has moved 1.1 Å away from it. At a charge of 0, it has 5 O at 2.13 to 2.55 Å, and one Ca atom has moved 1.3 Å away from it.", "From its element at 0 K, whatever else that would form, it costs 4.15 eV less.", "At a charge of 0 the defect can capture a hole from the valence-band top, which frees 3.38 eV. The atoms then move, by 2.6 amu^½ Å in mass-weighted distance, and give 1.19 eV to phonons, so the emission peaks at 2.19 eV. Of that relaxation, 0.35 eV is the correction for the cell's size, mostly for the ions' polarisation beyond it. The motion and its forces are only those within the cell. By the forces that set off that motion, the phonons' mean energy is 65 meV, and so the Huang–Rhys factor is 18. That makes the band 0.65 eV wide at half its height in the cold, and 0.71 eV at 300 K. The two states' parabolas cross 1.0 eV up, which is the classical barrier to capture without light. Any error in HSE06's gap passes into these energies. This capture is at the level (+1/0), 3.38 eV above the valence-band top and 2.08 eV below the conduction-band bottom. That isn't among the levels above, since the state at a charge of +1 misses being stable by 0.31 eV where it comes nearest. In that state, with one unpaired electron and 91% of the atoms' spin on one Te and five O, it has 5 O at 2.12 to 2.45 Å, and one Ca atom has moved 1.2 Å away from it. Stiff modes rule the phonons' mean energy, so the Huang–Rhys factor is a lower bound. The hole is taken from its band's edge, though by this method it first traps itself in this crystal, by 0.73 eV, which would lower the zero-phonon line by as much. In our tests in GaN, this method's emission peaks were 0.15 to 0.9 eV too low.", "No run was made at a negative charge, since the search stops where PBEsol shows no level of the defect's own for more electrons, so such a state isn't ruled out.", "O₂ is taken as no richer than at 1000 K and 1 bar, and all else is at 0 K. With the Fermi level less than 0.67 eV above the valence-band top its energy is below zero, so it would form until it had pushed the Fermi level back.", "Another form of this crystal is 2 meV per atom lower, so this one may be unstable to a distortion that this supercell can't hold."]}, "run_times": {"this_property": ["Our DFT code, r²SCAN single point, 5 runs: from 16 s (20 atoms, 36 k-points) to 69 s (81 atoms, 1 k-point, spin-polarised, charged cell) on 4 vCPUs, summing to 3.0 min.", "Our DFT code, HSE06 single point with band energies (20 atoms, 24 k-points, bands at 5 k-points): 96 s on 16 vCPUs (AMD EPYC).", "Our DFT code, r²SCAN single point with band energies (20 atoms, 72 k-points, bands at 4 k-points): 18 s on 4 vCPUs (AMD EPYC).", "Our DFT code, r²SCAN DFPT Γ-point phonons, permittivity and Born charges with their ground state (20 atoms, 36 k-points, further k-points of its own for the field's response): 42 s on 16 vCPUs (AMD EPYC).", "pydefect, finite-size charge corrections, 9 runs: 2 to 3 s each on 4 vCPUs (AMD EPYC), summing to 24 s.", "Its runs, timed or not, include those on the perfect crystal, and any on an element, but not those behind its hull of competing phases."]}}